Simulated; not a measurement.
{"film": "amorphous In–Ga–Zn oxide (In:Ga:Zn = 1:3:6)", "defect": "an oxygen vacancy", "method": "Plane-wave PAW DFT in VASP 6.6.1, with the potentials In_d, Ga_d_GW, Zn, O and H, at 450 eV, in a periodic amorphous cell of about 72 metal atoms, made self-consistent at the one k-point (¼, ¼, ¼). Each run begins with a rough one in PBEsol, which in a charged cell gives a BRMIX warning, as it starts from neutral atoms. Every run is a single point at a structure that r²SCAN relaxed in our DFT code, in a cell that a learned potential had quenched. A defect's structure is a minimum from a search about one site. It needn't be the lowest there, nor its charge the stable one. The cell has one defect for about 100 O, and a uniform background cancels any charge. Its O are matched to the perfect film's by the least movement, which also names any vacant site, and a distance from the defect is from the nearest of that site and its H. r²SCAN and LAK are meta-GGAs, and HSE06 is a screened hybrid. A hyperfine coupling, as ESR or ENDOR sees it, is between the cell's one unpaired electron and a nucleus, with the atoms at rest, scalar relativity and no spin–orbit coupling. It has an isotropic (Fermi contact) part and a dipolar one, and its principal values include both. The core's polarisation is included for O, and left out for the metals. The nuclear g-factors are 5.586 for ¹H, −0.758 for ¹⁷O, 1.231 for ¹¹⁵In, 1.344 for ⁶⁹Ga and 0.350 for ⁶⁷Zn, from PySCF's table. An atom's spin is that within its own sphere, so the atoms' spins add up to less than one, and H's small sphere holds only about 37% of a neutral H atom's. The spread is the share of the atoms over which the spin lies, by the participation ratio of their spins' sizes. The pattern's standard deviation is that in field of all the ESR lines together, resolved splittings included, from the couplings of all the cell's In, Ga and H, taken as those isotopes, over all directions, at a g of 2 and in a much greater field. It isn't one line's width, and where one nucleus gives most of it, ESR may see separate lines. In, Ga and Zn count as bonded to O within 2.65, 2.35 and 2.5 Å, and to H within 2.45, 2.2 and 2.25, and H to O within 1.3.", "film's_making": "The film is modelled by 8 cubic, periodic and stoichiometric cells of 154 atoms, with no surface and no hydrogen of their own. A learned potential cooled each from a melt, at 10 K/ps from 1,900 to 700 K, at no pressure. r²SCAN relaxed the cells to zero pressure, though a cube keeps a shear stress of about 1 GPa, and aged them: it put a vacancy (neutral, and +2) or a proton at each O, or a hydride beside each metal atom, relaxed, undid that and relaxed again, and kept any form that was over 0.04 eV lower with no O–O or metal–metal bond. A wider search can still find lower ones. A sputtered or ALD film isn't made so, and its structure may differ.", "known_errors": "Such a form is almost never the stable one, and many sites have none. Of about 2,100, 99% lay over the mean of the two neighbouring charges in HSE06, and a neutral H atom by 1.7 to 3.2 eV. In eight small radicals in r²SCAN, each element's largest principal values were on average within 3% of those of PySCF with all electrons. In another, whose spin lies in a p orbital of O, r²SCAN's isotropic part there was 50% too large, and HSE06's 4%. At a Zn with spin in its d shell, the core's term that is left out can exceed the isotropic coupling. In six defects' cells in r²SCAN, four k-points moved the largest isotropic coupling by at most 3%, though in three the gap closed, so a larger cell, which wasn't tried, might not hold the electron so. LAK's and HSE06's values are at r²SCAN's structure, and would differ at their own. No second code has repeated a film.", "lab_check": "Against the largest principal values at ten nuclei, of interstitial Zn in ZnSe, H in CaF₂, muonium in MgO and the radicals ZnH, GaO and InO, HSE06's median miss was 5%, with eight within 30%, which passes our bars of 15% and three quarters. r²SCAN's was 5%, and LAK's 6%. But the only Ga and In among them, in GaO and InO, were 46 and 68% too small in HSE06, 30 and 44% in r²SCAN, and 10 and 12% in LAK. We found no measured coupling of a vacancy, or in a film.", "series": "Hyperfine couplings: oxygen vacancies in amorphous In–Ga–Zn oxide (In:Ga:Zn = 1:3:6)", "cell": {"name": "cell 4, site 108, from a later search", "atoms_with_no_defect": "In7 Ga21 Zn42 O84", "side_Å": 12.47, "film's_density_g/cm³": 5.44}, "charge": "+1", "metals_about_the_vacant_site_in_the_perfect_film": "InGa2Zn", "atoms_within_4_Å_of_the_defect_or_described_below,_by_their_numbers_in_this_cell,_xyz_in_Å": "the vacant site: 0.00 0.00 0.00; Ga 20: 0.77 -1.46 0.03; Zn 37: -1.91 0.22 0.24; O 97: 1.39 -0.20 1.36; O 126: 1.12 1.96 -0.83; In 0: 0.92 1.84 1.38; O 93: 0.16 -2.10 -1.65; Ga 12: 0.41 1.27 -2.39; O 73: -0.28 -2.64 1.05; O 135: -2.50 -1.44 -0.67; Ga 21: -1.45 -1.46 -2.23; O 147: -1.13 0.25 -2.85; O 82: -2.39 1.76 -0.87; O 103: 2.61 -1.66 -0.48; O 124: -2.63 0.29 1.97; Zn 32: -1.25 0.29 3.32; O 114: 1.63 0.14 -3.18; Zn 57: 3.23 -0.86 1.40; O 122: -0.31 1.92 3.12; O 139: -0.31 3.57 1.13; Zn 54: -2.05 -3.19 0.20; Zn 35: -1.51 3.47 -0.41", "about_this_form": ["In r²SCAN this form's highest filled level lies over the conduction edge or within 0.6 eV of it, so in a larger cell the band may take its electrons.", "The perfect film here is a lower form of the cell, to which the search for this defect led."], "electrons": "one more than O²⁻, OH⁻, H⁻ and H₂ need", "spin's_spread": {"r²SCAN": 0.138, "LAK": 0.12, "HSE06": 0.105}, "atom_with_the_most_spin_in_its_sphere": {"r²SCAN": "Zn 37", "LAK": "Zn 37", "HSE06": "Zn 37"}, "nuclei,_which_are_any_H_and_the_atoms_with_the_most_spin_or_contact_density": [{"nucleus": "⁶⁷Zn of atom 37", "neighbours": "O at 1.87, 1.96 and 1.98 Å; nearest metal Ga at 3.02 Å", "from_the_defect_Å": 1.94, "in_the_perfect_film": "O at 1.87, 1.98, 1.98 and 2.00 Å; nearest metal Ga at 3.06 Å", "moved_from_there_Å": 0.07, "spin_in_s,_p_and_d": {"r²SCAN": "0.049 0.038 0.003", "LAK": "0.053 0.043 0.002", "HSE06": "0.053 0.041 0.004"}, "isotropic_coupling_MHz": {"r²SCAN": 226, "LAK": 237, "HSE06": 237}, "principal_values_MHz": {"r²SCAN": [219, 220, 240], "LAK": [228, 229, 254], "HSE06": [229, 230, 253]}}, {"nucleus": "⁶⁹Ga of atom 20", "neighbours": "O at 1.89, 1.90, 1.92 and 1.92 Å; nearest metal Zn at 2.88 Å", "from_the_defect_Å": 1.65, "in_the_perfect_film": "O at 1.83, 1.85, 1.86 and 1.87 Å; nearest metal Ga at 2.98 Å", "moved_from_there_Å": 0.31, "spin_in_s,_p_and_d": {"r²SCAN": "0.023 0.017 0.007", "LAK": "0.021 0.017 0.008", "HSE06": "0.025 0.019 0.008"}, "isotropic_coupling_MHz": {"r²SCAN": 449, "LAK": 432, "HSE06": 481}, "principal_values_MHz": {"r²SCAN": [434, 436, 478], "LAK": [414, 415, 467], "HSE06": [464, 466, 513]}}, {"nucleus": "¹⁷O of atom 97", "neighbours_(and_how_many_O_each_metal_has)": "Ga at 1.92 Å (4 O), Zn at 1.96 Å (4 O), In at 2.09 Å (5 O)", "from_the_defect_Å": 1.95, "in_the_perfect_film": "Zn at 1.88 Å (4 O), Zn at 1.99 Å (4 O), In at 2.05 Å (6 O)", "moved_from_there_Å": 1.16, "spin_in_s,_p_and_d": {"r²SCAN": "0.011 0.031 0.000", "LAK": "0.011 0.036 0.000", "HSE06": "0.013 0.031 0.000"}, "isotropic_coupling_MHz": {"r²SCAN": -100, "LAK": -101, "HSE06": -115}, "principal_values_MHz": {"r²SCAN": [-93, -94, -114], "LAK": [-94, -94, -115], "HSE06": [-107, -108, -131]}}, {"nucleus": "¹⁷O of atom 126", "neighbours_(and_how_many_O_each_metal_has)": "Ga at 1.85 Å (4 O), Zn at 2.02 Å (4 O), In at 2.23 Å (5 O)", "from_the_defect_Å": 2.41, "in_the_perfect_film": "Ga at 1.83 Å (4 O), Zn at 1.96 Å (4 O), In at 2.24 Å (6 O)", "moved_from_there_Å": 0.28, "spin_in_s,_p_and_d": {"r²SCAN": "0.006 0.018 0.000", "LAK": "0.006 0.022 0.000", "HSE06": "0.007 0.016 0.000"}, "isotropic_coupling_MHz": {"r²SCAN": -54.3, "LAK": -51.1, "HSE06": -62.5}, "principal_values_MHz": {"r²SCAN": [-50.2, -50.7, -62.0], "LAK": [-46.8, -47.2, -59.4], "HSE06": [-58.2, -58.8, -70.6]}}, {"nucleus": "¹¹⁵In of atom 0", "neighbours": "O at 2.09, 2.13, 2.14, 2.23 and 2.26 Å; nearest metal Zn at 3.26 Å", "from_the_defect_Å": 2.48, "in_the_perfect_film": "O at 2.05, 2.15, 2.17, 2.24, 2.29 and 2.51 Å; nearest metal Zn at 3.07 Å", "moved_from_there_Å": 0.09, "spin_in_s,_p_and_d": {"r²SCAN": "0.015 0.001 0.002", "LAK": "0.013 -0.001 0.002", "HSE06": "0.019 0.002 0.003"}, "isotropic_coupling_MHz": {"r²SCAN": 490, "LAK": 365, "HSE06": 543}, "principal_values_MHz": {"r²SCAN": [486, 488, 497], "LAK": [360, 363, 374], "HSE06": [537, 540, 553]}}, {"nucleus": "⁶⁷Zn of atom 57", "neighbours": "O at 1.95, 1.96, 1.96 and 2.13 Å; nearest metal Ga at 2.88 Å", "from_the_defect_Å": 3.63, "in_the_perfect_film": "O at 1.88, 1.94, 2.02 and 2.12 Å; nearest metal Zn at 2.75 Å", "moved_from_there_Å": 0.13, "spin_in_s,_p_and_d": {"r²SCAN": "0.007 0.003 0.000", "LAK": "0.007 0.003 0.001", "HSE06": "0.007 0.003 0.000"}, "isotropic_coupling_MHz": {"r²SCAN": 34.1, "LAK": 31.2, "HSE06": 33.0}, "principal_values_MHz": {"r²SCAN": [33.4, 33.7, 35.3], "LAK": [30.3, 30.7, 32.6], "HSE06": [32.2, 32.5, 34.3]}}], "ESR_pattern's_standard_deviation_mT": {"whole": {"r²SCAN": 56.2, "LAK": 43.2, "HSE06": 60.5}, "without_the_nucleus_that_adds_most": {"r²SCAN": 25.0, "LAK": 21.5, "HSE06": 23.5}}, "run_times": ["r²SCAN single point with spin, and hyperfine couplings, in VASP (153 atoms): 2,313 s on 16 vCPUs (AMD EPYC).", "LAK single point with spin, and hyperfine couplings, in VASP (153 atoms): 1,426 s on 16 vCPUs (Intel Xeon).", "HSE06 single point with spin, and hyperfine couplings, in VASP (153 atoms): 3,386 s on 32 vCPUs (Intel Xeon)."]}